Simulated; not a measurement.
{"formula": "Ni2Rh3Pt4", "space_group": "C2/m", "property": "magnetocrystalline anisotropy and orbital moments", "method": {"name": "r²SCAN with spin–orbit coupling, in the projected form, by second variation, summed by tetrahedra, without the spins' canting", "program": "dft", "known_error": "On 20 ferromagnetic metals in our tests, given their measured structures and orders, it had the measured easy direction for 16 and the anisotropy constant within a factor of two for 10, but another order can reverse its sign. r²SCAN has no unique form for spins that can tilt. On 60 random magnets with small cells, in the DFT code but with smearing, older PAW data and coarser k-meshes, the spin–orbit part in its multicollinear form, which we trust less, differed from the projected form's by a median of 21%, and had the other sign for 6."}, "notes": ["The anisotropy field is 2K/M, the magnetic hardness is √(K/μ₀M²), and the bound on the energy product is for a coercivity as large as that field.", "The anisotropy is for 0 K, and includes the dipolar energy. We haven't tested the orbital moments against measurements.", "An element's sites are numbered as they come in the structure.", "The remaining notes are on the crystal's structure and ground state.", "The magnetic orders were compared without spin–orbit coupling, which is strong on Rh, and can change which is lowest.", "r²SCAN can give a metal moments that are too large, or that the real one lacks, and can choose the wrong order."], "caution": "Some of these results are doubtful; see the notes after them.", "values": {"anisotropy_constant_MJ_per_m3": 1.53, "anisotropy_energy_meV_per_magnetic_atom": 0.24, "easy_axis": "a", "hard_axis": "b", "direction_is_clear_of_the_k_point_error": true, "anisotropy_field_T": 7.4, "magnetic_hardness_parameter": 2.66, "bound_on_the_energy_product_kJ_per_m3": 54, "spin_magnetisation_T": 0.52, "orbital_moments_μB": {"spins along a": {"Ni": 0.048, "Rh1": 0.057, "Rh2": 0.034, "Pt1": 0.074, "Pt2": 0.068}, "spins along [0.30 0 1]": {"Ni": 0.022, "Rh1": 0.064, "Rh2": 0.022, "Pt1": 0.103, "Pt2": 0.072}}}, "structure": {"cell": {"a": 8.559, "b": 3.803, "c": 8.109, "beta": 108.16}, "sites": [["Ni", "4i", 0.3342, 0, 0.7766], ["Rh", "2a", 0, 0, 0], ["Rh", "4i", 0.331, 0, 0.448], ["Pt", "4i", 0.0005, 0, 0.3299], ["Pt", "4i", 0.3308, 0, 0.112]], "relaxed_in": "r²SCAN", "starting_structure": "a calculated one from the Alexandria database"}, "ground_state": {"method": "r²SCAN", "program": "dft", "energy_above_hull_meV_per_atom": 30, "magnetic_order": "ferromagnetic"}, "notes_on_the_results": {"notes": ["Spin–orbit coupling is added to the collinear state by second variation. In r²SCAN the spin moments within atomic spheres are Ni 1.05, Rh1 0.90, Rh2 0.76, Pt1 0.34, Pt2 0.35 μB. The magnetic atoms are taken to be those of Ni, Rh1 and Rh2.", "The easiest direction is a. Spins along [0.30 0 1] cost 0.239 meV per magnetic atom more, and along b, the hardest, 0.681. The barrier between the first two is K = 1.53 MJ/m³, to within about 0.20 from the k-points and how they are summed.", "In meV per magnetic atom, the energy along [0.30 0 1] less that along a is made of +0.302 from spin–orbit coupling in second variation with smearing, −0.061 from removing the smearing and −0.001 from the dipolar fields between the atoms (without a sample's shape). Half the change in each element's spin–orbit energy is Ni +0.166, Rh −0.400, Pt +0.646. That splits what two elements cause together equally between them, and would add up to the first part if second order were exact.", "Orbital moments are means over a site's atoms, projected on orthogonalised (Löwdin) atomic orbitals, in second variation, and positive where parallel to the atom's spin.", "The elements' parts nearly cancel, so second variation may be far off a self-consistent result.", "The dipolar part is summed over the spin density of the run without spin–orbit coupling. It leaves out each atom's field on itself, taking an atom to be all the points that lie nearest to it.", "In its projected form, r²SCAN sees the spin density only along the direction that is being tested, so a tilt of the spins away from that direction has no exchange field. Symmetry lets the spins cant when they lie along some of these directions. The projected form leaves out the energy of that canting, which can exceed the whole anisotropy, and reverse its sign.", "The finest k-mesh has 8,100 points. The directions' energies are summed on it by tetrahedra, which have no smearing but converge more slowly with the k-mesh. The density, the spin and orbital moments and the elements' shares have a Gaussian smearing of 0.1 eV. The PAW data and the cutoff, of 627 eV, are the defaults of the DFT code."]}, "run_times": {"this_property": ["r²SCAN single point (9 atoms, 300 k-points, spin-polarised): 53 s on 8 vCPUs (Intel Xeon).", "NumPy and SciPy, dipolar sum over the spin density: 8 s on 8 vCPUs (Intel Xeon).", "r²SCAN single point with force-theorem magnetic anisotropy, continued from the converged state, 3 runs (9 atoms, 300 k-points, spin-polarised): from 2.4 min to 24 min (8,100-point k-mesh for the non-self-consistent bands) on 8 vCPUs (Intel Xeon), summing to 36 min.", "Together these used 5.0 vCPU-hours."]}}